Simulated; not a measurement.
{"formula": "NbNi4Zn", "space_group": "F-43m", "property": "relaxed structure and formation energy", "method": {"name": "r²SCAN", "program": "dft", "known_error": "On magnetic metals in our tests, it missed measured formation enthalpies by 0.08 eV per atom and volumes by 2% on average. Its competing phases and elements may have used any of our builds. Put on one zero, their energies agreed within 0.13 meV per atom in nine of ten, but about one magnetic run in fifty ended in another state."}, "notes": ["A learned potential took the relaxation's first steps, and DFT finished it. No distortion of lower symmetry was looked for, except any that an order of spins or orbitals brings, so the crystal may be unstable against one.", "The hull is built from a list of measured and predicted phases of these elements, in the same method. Most of those were relaxed by a learned potential and then loosely by DFT, which in a few left the potential's cell as it was.", "In our tests the cohesive energies of 22 transition metals missed by 0.4 eV per atom on average, and a compound carries its elements' errors in proportion.", "The states at the Fermi level are averaged over about 0.1 eV.", "The formation energy is relative to bcc Nb, ferromagnetic fcc Ni and hcp Zn.", "Our list of phases has no other structure of this formula, so none was compared."], "caution": "Some of these results are doubtful; see the notes after them.", "values": {"formation_energy_eV_per_atom": -0.2, "energy_above_hull_meV_per_atom": 74, "cohesive_energy_eV_per_atom": 4.62, "band_gap_eV": 0.0, "states_at_fermi_level_per_eV_per_atom": 0.72, "unenhanced_sommerfeld_coefficient_mJ_per_K2_per_mol_of_atoms": 1.69, "density_g_per_cm3": 9.01, "volume_Å3_per_atom": 12.07, "magnetic_order": "ferromagnetic", "kind_of_order_is_decided_in_this_method": false, "net_moment_μB_per_formula_unit": 0.45, "dimensions_of_bonding": 3, "is_polar": false, "nearest_neighbours_Å": {"Ni–Ni": 2.33, "Nb–Ni": 2.74, "Ni–Zn": 2.74}, "neighbours": {"Nb": "12 Ni at 2.74 Å and 4 Zn at 2.87 Å", "Ni": "6 Ni (3 at 2.33 and 3 at 2.35 Å), 3 Zn at 2.74 Å and 3 Nb at 2.74 Å [icosahedron]", "Zn": "12 Ni at 2.74 Å and 4 Nb at 2.87 Å"}, "lowest_mixture_of_other_formulas": [{"formula": "NbNi5Zn2", "space_group": "I4/mmm", "share_of_atoms": 0.667, "formation_energy_eV_per_atom": -0.269, "structure_is_from": "Alexandria"}, {"formula": "NbNi3", "space_group": "Pmmn", "share_of_atoms": 0.333, "formation_energy_eV_per_atom": -0.281, "structure_is_from": "the Materials Project"}], "energy_above_that_mixture_meV_per_atom": 74}, "structure": {"cell": {"a": 6.617}, "sites": [["Nb", "4a", 0, 0, 0], ["Ni", "16e", 0.6247, 0.6247, 0.6247], ["Zn", "4c", 0.25, 0.25, 0.25]], "relaxed_in": "r²SCAN", "before_relaxation": {"source": "a calculated one from the Alexandria database", "space_group": "F-43m", "cell": {"a": 6.695}, "sites": [["Nb", "4a", 0, 0, 0], ["Ni", "16e", 0.6248, 0.6248, 0.6248], ["Zn", "4c", 0.25, 0.25, 0.25]]}}, "notes_on_the_results": {"notes": ["The magnetic order is undecided, since the lowest states are too close to rank with confidence. DFT often gives a metal weak moments that the real one lacks, so this one's may not be real."]}, "run_times": {"relaxation_and_ground_state": ["The learned potential PET-OMat, first guess at the structure, which DFT may not use (6 atoms): 7 s on 4 vCPUs (AMD EPYC).", "r²SCAN single point, 12 runs: from 11 s (6 atoms, 432 k-points, light settings) to 2.2 min (12 atoms, 216 k-points, spin-polarised, light settings) on 4 vCPUs (Intel Xeon), summing to 9.3 min.", "r²SCAN relaxation (6 atoms, 8×8×8 k-mesh, spin-polarised, 5 steps): 31 s on 4 vCPUs (Intel Xeon).", "r²SCAN single point with band energies (6 atoms, 11×11×11 k-mesh, bands at 108 k-points, spin-polarised): 56 s on 4 vCPUs (Intel Xeon).", "Together these used 43 vCPU-minutes."]}}